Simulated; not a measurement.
{"formula": "BiAlO3", "space_group": "P4mm", "property": "electric field gradients and quadrupole couplings", "method": {"name": "r²SCAN", "program": "dft", "known_error": "In our tests on 74 crystals, 83 quadrupole couplings of various elements lay typically 10% from the measured ones, and within 25% four times in five, though small ones can be far off."}, "notes": ["The gradients are for atoms at rest. Vzz is the tensor's principal value of largest size. A coupling is the size of eQVzz/h, for the isotope's tabulated quadrupole moment Q (Stone, IAEA, INDC(NDS)-0833, 2021, and for Bi arXiv:2503.19488). A site's number counts its element's sites in the structure's order. The gradients are calculated with harder PAW data than usual, which can change the gradients at elements other than Bi by about a tenth.", "Spin–orbit coupling is left out, which can move the gradients at and beside Bi. In our tests it moved some heavy elements' by next to nothing, and Bi's in Bi₂Se₃ by over half.", "The remaining notes are on the crystal's structure and ground state.", "With spin–orbit coupling a gap in r²SCAN is usually too narrow, so it needn't be nearer the real one than the gap without."], "caution": "The crystal's structure or ground state is in some doubt; see the notes after the results.", "structure": {"cell": {"a": 3.624, "c": 4.497}, "sites": [["Bi", "1a", 0, 0, 0], ["Al", "1b", 0.5, 0.5, 0.4384], ["O", "1b", 0.5, 0.5, 0.8315], ["O", "2c", 0.5, 0, 0.3231]], "relaxed_in": "r²SCAN", "starting_structure": "a calculated one from the Open Quantum Materials Database"}, "values": {"sites": {"Bi": {"Vzz_1e21_V_per_m2": -19.5, "asymmetry": 0.0, "Vzz_axis": "along c", "isotope": "209Bi", "quadrupole_coupling_size_MHz": 199, "highest_NQR_line_MHz": 33.2}, "Al": {"Vzz_1e21_V_per_m2": -0.048, "asymmetry": 0.0, "isotope": "27Al", "quadrupole_coupling_size_MHz": 0.17, "highest_NQR_line_MHz": 0.051}, "O1": {"Vzz_1e21_V_per_m2": -0.77, "asymmetry": 0.0, "isotope": "17O", "quadrupole_coupling_size_MHz": 0.478, "highest_NQR_line_MHz": 0.144}, "O2": {"Vzz_1e21_V_per_m2": -0.66, "asymmetry": 0.4, "isotope": "17O", "quadrupole_coupling_size_MHz": 0.407, "highest_NQR_line_MHz": 0.118}}}, "ground_state": {"method": "r²SCAN", "program": "dft", "energy_above_hull_meV_per_atom": 54, "magnetic_order": "none"}, "notes_on_the_results": {"notes": ["By Löwdin's projections, Bi's p orbital along the axis of Vzz holds 0.56 electrons, and the two across it 0.51 each on average. These counts move charge from anions to cations, so they compare only between sites with like neighbours, and to about 0.03 electron. In our tests an imbalance of under 0.2 electron followed the gradient poorly.", "The remaining notes are on the crystal's structure and ground state.", "Another structure of this formula, one built by analogy with a form of BiGaO₃, in space group Pcca, lies 8 meV per atom below the crystal.", "Without spin–orbit coupling, a wide gap in r²SCAN of an oxide of Bi is typically within about 10% of the measured edge of absorption."]}, "run_times": {"this_property": ["r²SCAN single point with electric field gradients (5 atoms, 600 k-points, 800 eV cutoff): 12 s on 4 vCPUs (AMD EPYC).", "r²SCAN single point (5 atoms, 600 k-points): 6 s on 4 vCPUs (AMD EPYC).", "Together these used 72 vCPU-seconds."]}}